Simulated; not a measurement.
{"formula": "PdS", "space_group": "P4_2/m", "property": "point defect", "of": {"defect": "Cl on S's site"}, "method": {"name": "r²SCAN supercell at one k-point, searched from several starting structures in PBEsol, corrected for its size, and set against HSE06's band edges", "program": "VASP 6.6.1, with our DFT code for the band edges and the permittivity, and pydefect 0.10.1 for the correction", "known_error": "Twenty donors' levels were 0.15 eV from measured ones on average, but the seven deeper than 0.1 eV were 0.4 off and the worst 1.4; formation energies were 0.5 eV off for Schottky and Frenkel pairs, nearly all in halides, and a like calculation of neutral oxygen vacancies was 0.8 eV off."}, "notes": ["Charges from +1 to −1 were calculated, in a supercell of 64 atoms whose images lie 11.3 Å apart. There, at one mean-value k-point, away from Γ, VASP relaxed eight defect structures with PBEsol, and then, with r²SCAN, the best at each charge that the defect held. A relaxation stops, often at its first step in the second functional, once it is predicted to gain under 4 meV more in the first or 8 meV in the second, and that gain is counted. One that runs out of steps may have up to 50 meV left. The size correction (after Kumagai and Oba) uses a static permittivity of 18 to 20 by axis, from our DFT code's perturbation theory with r²SCAN. That functional gives this crystal a direct gap of only 0.29 eV, so the permittivity is a rough one, from a coarse k-mesh that avoids the points of high symmetry.", "This method can miss carriers that trap themselves on low-spin Co in its oxides, so it may miss one on Pd here, and a shallow level may in truth be deep.", "A DX centre isn't ruled out, since the search has missed that deep state of charge −1 in other such donors. Only the nearest neighbours are listed, so longer bonds may be left out."], "caution": "The crystal's structure or ground state is in some doubt; see the notes after the results.", "structure": {"cell": {"a": 6.474, "c": 6.636}, "sites": [["Pd", "2c", 0, 0.5, 0], ["Pd", "2e", 0, 0, 0.25], ["Pd", "4j", 0.4681, 0.2573, 0], ["S", "8k", 0.193, 0.3079, 0.2287]], "relaxed_in": "r²SCAN", "starting_structure": "a measured one from the Crystallography Open Database"}, "values": {"host_band_gap_eV": 0.85, "stable_charges": [1, 0], "transition_levels": [{"charges": "+1/0", "above_valence_band_eV": 0.83, "below_conduction_band_eV": 0.02, "kind": "shallow donor"}], "formation_energy_with_fermi_level_at_valence_band_top_eV": {"+1": -0.36, "0": 0.48}, "formation_energy_with_fermi_level_in_mid_gap_eV": 0.07, "growth_for_these_energies": {"favours_the_defect": "most", "chemical_potentials_from_elements_at_0_K_eV": {"Cl": -1.2, "S": -0.85}, "in_equilibrium_with": ["Cl₂ gas at 1000 K and 1 bar", "solid Pd₁₆S₇ from the Materials Project"]}}, "ground_state": {"method": "r²SCAN", "program": "our DFT code", "energy_above_hull_meV_per_atom": 0, "magnetic_order": "none"}, "notes_on_the_results": {"notes": ["Aligned by the mean electrostatic potential, HSE06's valence-band top lies 0.56 eV below r²SCAN's, and its conduction-band bottom 0.14 eV above r²SCAN's, whose gap is 0.15 eV with the supercell's settings. Unless it is said below, a deep level stays put while those edges move, so its depth changes by that edge's shift.", "The level (+1/0) is shallow: no deeper state of its electron was found by a search that began in PBEsol, and a hydrogen-like model with a calculated band mass of 0.41 free-electron masses binds it by roughly 0.016 eV.", "At a charge of +1, it has 4 Pd at 2.41 to 2.47 Å, where S had 4 Pd at 2.33 to 2.36 Å.", "Cl₂ is taken as no richer than at 1000 K and 1 bar, and all else is at 0 K. With the Fermi level less than 0.36 eV above the valence-band top its energy is below zero, so it would form until it had pushed the Fermi level back.", "The remaining notes are on the crystal's structure and ground state.", "In r²SCAN, a gap as narrow as this crystal's is often half the real one, or less."]}, "run_times": {"this_property": ["Our DFT code, r²SCAN single point (16 atoms, 36 k-points): 7 s on 4 vCPUs (Intel Xeon 6975P-C).", "Our DFT code, HSE06 single point with band energies (16 atoms, 54 k-points, bands at 4 k-points): 82 s on 16 vCPUs (AMD EPYC).", "Our DFT code, HSE06 single point (16 atoms, 54 k-points): 77 s on 16 vCPUs (Intel Xeon).", "Our DFT code, r²SCAN single point with band energies (16 atoms, 5×5×5 k-mesh, bands at 4 k-points): 16 s on 4 vCPUs (Intel Xeon Platinum 8488C).", "Our DFT code, r²SCAN DFPT permittivity and Born charges with their ground state (16 atoms, 32 k-points): 11 min on 4 vCPUs (Intel Xeon Platinum 8488C).", "Our DFT code, r²SCAN DFPT Γ-point phonons with their ground state (16 atoms, 32 k-points): 68 min on 4 vCPUs (Intel Xeon Platinum 8259CL).", "pydefect, finite-size charge corrections, 7 runs: 2 s each on 4 vCPUs (Intel Xeon), summing to 14 s.", "Its runs, timed or not, include those on the perfect crystal, and any on an element, but not those behind its hull of competing phases."]}}